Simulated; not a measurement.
{"formula": "PbInPuBr6", "space_group": "P-31c", "property": "relaxed structure and formation energy", "method": {"name": "r²SCAN+U (U = 1 eV on Pu)", "program": "dft", "known_error": "On 18 oxides and halides of Np and Pu in our tests, each left out of the fit of its elements' energies, it missed measured formation enthalpies by 0.04 eV per atom on average, but, partly against estimated enthalpies, it put some halides 0.05 to 0.27 too low."}, "notes": ["A learned potential took the relaxation's first steps, and DFT finished it. No distortion of lower symmetry was looked for, except any that an order of spins or orbitals brings, so the crystal may be unstable against one.", "The values with spin–orbit coupling rest on a further run, with no atom moved and the spins started along c. All the others leave it out. Without spin–orbit coupling, the formation energy of a compound of Pb or Bi is probably too low.", "The hull is built from a list of measured and predicted phases of these elements, in the same method. Most of those were relaxed by a learned potential and then loosely by DFT, which in a few left the potential's cell as it was.", "The energies of the metals with a U, and of O₂, F₂ and Cl₂, each have a shift that is fitted to measured formation enthalpies.", "The density takes Pu's mass number as 244.", "Our list of phases has no other structure of this formula, so none was compared.", "The moments on plutonium are the spins alone, without the orbital moment, which opposes the spin and is usually as large or larger. The real moments on plutonium, and their order, may be quite different, or they may vanish. With five 5f electrons plutonium's real moment is about 1 μB at most, and with six it is zero, so a larger spin here doesn't mean a larger real moment.", "Plutonium has no stable isotope, so this crystal is radioactive.", "The formation energy isn't corrected for spin–orbit coupling.", "In our tests on NpO₂ and PuO₂, the gap in r²SCAN+U was 0.9 to 1.4 eV too narrow (against the measured gaps in McCleskey et al., J. Appl. Phys. 113, 013515, 2013).", "r²SCAN+U can choose the wrong magnetic order, or give one to a crystal that really has none."], "caution": "Some of these results are doubtful; see the notes after them.", "structure": {"cell": {"a": 7.678, "c": 13.812}, "sites": [["Pb", "2c", "1/3", "2/3", 0.25], ["In", "2b", 0, 0, 0], ["Pu", "2d", "2/3", "1/3", 0.25], ["Br", "12i", 0.0141, 0.368, 0.6303]], "relaxed_in": "r²SCAN+U (U = 1 eV on Pu)", "before_relaxation": {"source": "a calculated one from the Alexandria database", "space_group": "P-31c", "cell": {"a": 7.721, "c": 13.953}, "sites": [["Pb", "2c", "1/3", "2/3", 0.25], ["In", "2b", 0, 0, 0], ["Pu", "2d", "2/3", "1/3", 0.25], ["Br", "12i", 0.0163, 0.3675, 0.6326]]}}, "values": {"formation_energy_eV_per_atom": -1.398, "energy_above_hull_meV_per_atom": 12, "band_gap_eV": 1.66, "gap_is_direct": false, "least_direct_gap_eV": 1.69, "density_g_per_cm3": 4.92, "volume_Å3_per_atom": 39.18, "magnetic_order": "ferromagnetic", "kind_of_order_is_decided_in_this_method": false, "net_moment_μB_per_formula_unit": 5.0, "band_gap_with_spin_orbit_eV": 1.71, "dimensions_of_bonding": 3, "is_polar": false, "nearest_neighbours_Å": {"Pu–Br": 2.89, "Pb–Br": 3.04, "In–Br": 3.31}, "neighbours": {"Pb": "6 Br at 3.04 Å [PbBr₆ octahedron, angles 81 to 93°]", "In": "6 Br at 3.31 Å [InBr₆ octahedron, angles 87 to 93°]", "Pu": "6 Br at 2.89 Å [PuBr₆ octahedron, angles 86 to 93°]", "Br": "1 Pu at 2.89 Å, 1 Pb at 3.04 Å and 1 In at 3.31 Å"}, "lowest_mixture_of_other_formulas": [{"formula": "PuBr3", "space_group": "C2/m", "share_of_atoms": 0.444, "formation_energy_eV_per_atom": -1.983, "structure_is_from": "the Materials Project"}, {"formula": "Pb2InBr5", "space_group": "P2_1/c", "share_of_atoms": 0.444, "formation_energy_eV_per_atom": -0.999, "structure_is_by_analogy": true}, {"formula": "InBr", "space_group": "Cmcm", "share_of_atoms": 0.111, "formation_energy_eV_per_atom": -0.765, "structure_is_from": "the Materials Project"}], "energy_above_that_mixture_meV_per_atom": 12}, "notes_on_the_results": {"notes": ["Through its 6 Br, Pb shares edges with 3 Pu, and corners with 6 In. Through its 6 Br, In shares corners with 6 Pb and 6 Pu. Through its 6 Br, Pu shares edges with 3 Pb, and corners with 6 In.", "The formation energy is relative to fcc Pb, tetragonal In, Pu's fitted energy and solid Br₂.", "The magnetic order is undecided, since the lowest states are too close to rank with confidence. The spins lie 7.7 Å or more apart and hardly couple, so they would be paramagnetic at all but the lowest temperatures.", "The gap depends on the order: in r²SCAN+U and on the same k-points, another state, with opposed spins and no net moment, has a gap that is 0.10 eV wider.", "An order of the f orbitals shifts atoms by up to 0.02 Å, which is averaged out in the structure that is given. Before that averaging, Pu has 6 Br (4 at 2.89 and 2 at 2.91 Å).", "Occupations of the f shells' natural orbitals, out of 1 for each spin, with U = 1 eV on Pu: Pu, majority 1.00 × 2, 0.99 × 3, 0.08, 0.07 and minority 0.04 × 2, 0.03, 0.01 × 3, 0.00. These 5f orbitals are found without spin–orbit coupling, which would mix them, so the real states are combinations of them.", "The electrons with a U may settle in several states, and this is the lowest that a search found in this cell. The orbitals with a U have less symmetry than the starting structure, and the atoms were free to follow.", "The band gap is indirect, from Γ to M. Both edges of the gap belong to the majority spin. The least direct gap within one spin lies at Γ."]}, "run_times": {"relaxation_and_ground_state": ["The learned potential PET-OMat, first guess at the structure, which DFT may not use (18 atoms): 13 s on 4 vCPUs (AMD EPYC).", "r²SCAN+U single point, 14 runs (18 atoms, spin-polarised): from 47 s (8 k-points, light settings) to 17 min (18 k-points) on 4 vCPUs (Intel Xeon), summing to 75 min.", "r²SCAN+U single point, 8 runs (spin-polarised, light settings): from 32 s (18 atoms, 24 k-points) to 70 s (36 atoms, 9 k-points) on 16 vCPUs (Intel Xeon), summing to 6.5 min.", "r²SCAN+U search for the lowest filling of the orbitals, 3 runs (18 atoms, 4 k-points, spin-polarised, light settings): 57 s to 8.5 min each on 4 vCPUs (Intel Xeon), summing to 13 min.", "r²SCAN+U relaxation, 5 runs (18 atoms, spin-polarised): from 2.4 min (18 k-points, 4 steps) to 9.4 min (18 k-points, 9 steps) on 16 vCPUs (Intel Xeon), summing to 24 min.", "r²SCAN+U single point with band energies, 3 runs (18 atoms, spin-polarised): from 35 s (8 k-points, bands at 11 k-points) to 2.6 min (60 k-points, bands at 66 k-points) on 16 vCPUs (Intel Xeon), summing to 5.3 min.", "r²SCAN+U+SOC single point with band energies (18 atoms, 8 k-points, bands at 11 k-points): 5.5 min on 16 vCPUs (Intel Xeon).", "Together these used 17 vCPU-hours."]}}